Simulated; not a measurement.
{"step": "CH3CCHC* → CH2CCHC* + H*", "face": "RuAl(110)", "about": "Part of a network of reactions for the thermal atomic layer deposition of RuAl on itself. The slab was cut from the crystal at rev-vdW-DF2's lattice (a = 2.993 Å), and is 6.3 Å thick, with its lowest 50% of atoms held and Al and Ru outermost. In rev-vdW-DF2 its surface energy is 42% above that of the lowest face that was tried, (100), at chemical potentials midway between those of the film's equilibria with its two neighbouring solids. In rev-vdW-DF2's tests of this slab with Cl, CO and an adatom, a finer k-mesh than the energies' moved an energy of adsorption by up to 0.007 eV (0.4%), a wider cell (where the site was the same) by 0.01 eV (0.6%), and more held layers by 0.05 eV (2.7%), where the percentages are of those energies' mean size. The clean slab has no moment in rev-vdW-DF2, but r²SCAN+rVV10 has a magnetic state that is 1 meV an atom lower, which isn't used.", "method": "Plane-wave PAW DFT in our DFT code. rev-vdW-DF2 made the structures and vibrations, from starts that learned potentials proposed, and r²SCAN+rVV10, optB88-vdW and RPBE are single points on those structures. optB88-vdW is close kin to rev-vdW-DF2, so their agreement shows little, and RPBE has no dispersion, so it binds large fragments too weakly. A star marks what is adsorbed. Each fragment is alone in its cell on a clean face, where a film that grows is crowded and rough. Energies are electronic, with no zero-point energy unless they say so. The slab is Al32Ru32, with its lowest 32 atoms held, in a cell of 1.01 nm² by 22.5 Å, with a dipole correction. Its k-mesh is 2×2 shifted for structures and 3×3 for energies, which are extrapolated from a Gaussian smearing of 0.2 eV. Each energy had a search for lower electronic states. rev-vdW-DF2's also tested for a magnet, and the other methods have spin only where it found one. Wavenumbers are with the slab held still, so by the reduced mass the stretch of a bond to one of its atoms is too low, by up to about half where that atom is much the lighter. Reactants and products are each at their lowest found, and apart, from runs that aren't among those timed here. Atoms count as bonded within 1.22 times the sum of their covalent radii plus 0.1 Å, and hollows of different stacking aren't told apart.", "search": "The learned potential PET-MAD began 18 scans and 40 guesses with the bonds half made, and refined the lowest, which it also tried at 24 other places. Another learned potential climbed from 32 copies of the lowest tops. DFT tried 4 of the lowest paths, and a lower one may exist. Moves between sites and conformers are taken to be faster than the step. One calculator jumped between all these structures, which is the likely cause of any warning on its trajectory's energy.", "known_errors": ["Against 15 barriers of small molecules on Ru, Rh, Ir and NiAl, derived from measurements (three are those of functionals that match molecular beams, one of them RPBE), the mean absolute error was 0.41 eV (46% of the mean size) in rev-vdW-DF2, 0.50 (55%) in r²SCAN+rVV10, 0.35 (39%) in optB88-vdW and 0.16 (18%) in RPBE. On average rev-vdW-DF2 put the 7 from the gas 0.56 eV (77%) too low, the 5 splittings on the surface 0.29 eV (31%) too low and the 3 recombinations 0.28 eV (22%) too high. In rev-vdW-DF2, 29 differences between them of over 0.2 eV (0.87 on average) were 58% off, and 86% had the right sign. So rev-vdW-DF2 missed our pass mark (0.2 eV and 25%, with differences under 50% off and 85% right in sign). RPBE met it. Trends between faces are barely tested. No measured case had a halogen, a precursor or a large ligand, or was on Mo or a silicide.", "A random 162 steps were searched again on PET-MAD alone, about three times as hard and from another seed. In rev-vdW-DF2 its top was over 0.1 eV lower (about 14% of a typical barrier) in 24, and that much higher in 11. Only 10 of the lower ones were converged saddles that lead to the products, and those were at most 0.5 eV lower.", "As a test of the program alone, VASP made r²SCAN+rVV10 single points on the same structures for 1099 steps of smaller fragments without spin. Its barriers differed from our DFT code's by a mean 0.004 eV (0.6% of their mean size), and by at most 0.03."], "outcome": "The top is a saddle that was converged on DFT's forces, with a negative curvature along its mode. DFT relaxations from its two sides gave the structures before and after it. Those could stop at 0.05 eV/Å, so either may be a shelf and no true minimum.", "top_above_the_reactants_eV": {"rev-vdW-DF2": 0.34, "r²SCAN+rVV10": 0.3, "optB88-vdW": 0.43, "RPBE": 0.41, "range": "0.13 eV, 35% of their mean size (0.13 eV without RPBE)"}, "reaction_energy_eV": {"rev-vdW-DF2": -0.2, "r²SCAN+rVV10": -0.25, "optB88-vdW": -0.11, "RPBE": -0.09, "range": "0.16 eV, 98% of their mean size (0.14 eV without RPBE)", "signs": "agree"}, "rates": {"about": "By transition-state theory, at kT/h over the highest in free energy of the top and the two sides, with no tunnelling, diffusion or count of equivalent paths. Where two fragments meet, a constant is per site, and is to be multiplied by both coverages. The adsorbate's atoms vibrate harmonically on a rigid slab, with imaginary modes and those under 50 cm⁻¹ raised to that, which understates the entropy of what is loosely bound.", "°C": [200, 300, 400], "forward": {"rev-vdW-DF2_zero_point_change_to_the_top_eV": -0.14, "rev-vdW-DF2_prefactor_over_the_top_at_300_°C_per_s": "2.1e+12", "log10_rate_constant_per_s": {"rev-vdW-DF2": [10.1, 10.5, 10.8], "r²SCAN+rVV10": [10.5, 10.9, 11.1], "optB88-vdW": [9.1, 9.7, 10.1], "RPBE": [9.4, 9.9, 10.3], "range": [1.4, 1.2, 1.0], "range_without_RPBE": [1.4, 1.2, 1.0]}}, "backward": {"rev-vdW-DF2_zero_point_change_to_the_top_eV": 0.0, "rev-vdW-DF2_prefactor_over_the_top_at_300_°C_per_s": "7.6e+12", "log10_rate_constant_per_s": {"rev-vdW-DF2": [7.2, 8.2, 8.9], "r²SCAN+rVV10": [7.0, 8.1, 8.8], "optB88-vdW": [7.1, 8.2, 8.9], "RPBE": [7.6, 8.6, 9.2], "range": [0.6, 0.5, 0.4], "range_without_RPBE": [0.2, 0.1, 0.1]}}}, "in_rev-vdW-DF2": {"apart": {"CH3CCHC*": "C to 2 Al and 2 Ru; C to 1 Ru; C to 2 Ru", "CH2CCHC*": "C to 2 Al and 2 Ru; C to 1 Ru (×2); C to 2 Ru", "H*": "H to 2 Ru"}, "along_the_path": {"before": {"eV_against_the_top_on_the_structures_mesh": -0.29, "parting_C5–H7_Å": 1.15, "bonded": "C to 2 Al and 1 Ru; C to 1 Ru (×2); C to 1 Al and 2 Ru"}, "top": {"eV_against_the_top_on_the_structures_mesh": 0.0, "parting_C5–H7_Å": 1.59, "bonded": "C to 2 Al and 1 Ru; C to 1 Ru (×2); C to 1 Al and 2 Ru; H to 1 Ru"}, "after": {"eV_against_the_top_on_the_structures_mesh": -0.54, "parting_C5–H7_Å": 2.58, "bonded": "C to 2 Al and 1 Ru; C to 1 Ru (×2); C to 1 Al and 2 Ru; H to 2 Ru"}}, "at_the_top": {"bonds_to_the_slab_Å": {"C1–Ru(s)": [1.85], "C1–Al(s)": [2.2, 2.28], "C2–Ru(s)": [2.34], "C4–Ru(s)": [2.04, 2.12], "C4–Al(s)": [2.49], "C5–Ru(s)": [2.24], "H7–Ru(s)": [1.68]}, "own_bonds_Å": {"C1–C2": 1.42, "C2–H3": 1.1, "C2–C4": 1.46, "C4–C5": 1.45, "C5–H6": 1.09, "C5–H8": 1.1}, "bader_charge_e": -1.34, "bader_charges_e": {"C1": -0.86, "C2": -0.1, "H3": 0.07, "C4": -0.4, "C5": -0.07, "H6": 0.04, "H7": -0.07, "H8": 0.05}, "work_function_eV": {"clean": 4.91, "with_it": 4.36}, "d_band_centre_of_the_bonded_atoms_when_clean_eV": -0.83, "largest_move_of_a_slab_atom_Å": 0.27, "wavenumbers_cm-1": "850i 168 219 232 300 344 399 423 464 522 585 765 850 929 1023 1052 1182 1246 1304 1422 1809 2979 2989 3046", "structure_Å": "C1 0.00 0.00 1.32; C2 -0.87 0.91 1.98; H3 -1.33 0.59 2.93; C4 -1.05 2.30 1.59; C5 -1.06 3.52 2.37; H6 -2.01 3.99 2.63; H7 -0.43 4.77 1.61; H8 -0.33 3.57 3.18; Al(s) -1.47 -1.08 -0.05; Al(s) 0.55 1.53 -0.16; Ru(s) 1.10 -0.94 0.16; Ru(s) -2.18 1.44 0.12; Ru(s) -0.44 3.82 0.23"}}, "run_times": ["a search for a fragment's poses with the learned potential PET-MAD (72 atoms): 231 s on 16 vCPUs (Intel Xeon).", "a search for a step's saddles with the learned potential PET-MAD (72 atoms): 817 s on 16 vCPUs (AMD EPYC).", "rev-vdW-DF2 search for a saddle and its ends in our DFT code, with the learned potential PET-MAD choosing the steps, 2 runs (72 atoms): 187 to 485 s each on 16 vCPUs (AMD EPYC, Intel Xeon).", "rev-vdW-DF2 relaxation of a slab in our DFT code (64 atoms): 22 s on 16 vCPUs (AMD EPYC).", "rev-vdW-DF2 single point on a slab in our DFT code, with a search for lower electronic states, 3 runs (64 to 72 atoms): 40 to 566 s each on 16 vCPUs (AMD EPYC, Intel Xeon).", "r²SCAN+rVV10 single point on a slab in our DFT code, with a search for lower electronic states, 2 runs (64 to 72 atoms): 60 to 176 s each on 16 vCPUs (AMD EPYC, Intel Xeon).", "optB88-vdW single point on a slab in our DFT code, with a search for lower electronic states, 2 runs (64 to 72 atoms): 61 to 71 s each on 16 vCPUs (Intel Xeon).", "RPBE single point on a slab in our DFT code, with a search for lower electronic states, 2 runs (64 to 72 atoms): 22 to 25 s each on 16 vCPUs (Intel Xeon).", "searches for saddles and their ends with a learned potential, and not DFT (72 atoms): 7 s on one shared H100.", "rev-vdW-DF2 force constants of an adsorbate by finite differences in our DFT code, 2 runs (72 atoms): 235 to 302 s each on 16 vCPUs (AMD EPYC)."]}